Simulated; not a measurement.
{"formula": "Ag2HgSiTe2Se2", "space_group": "C2", "property": "electronic permittivity and Born charges", "method": {"name": "HSE06 perturbation theory, with the ions held, on the structure from r²SCAN+rVV10", "program": "dft", "known_error": "In our tests of HSE06 on 19 crystals without moments, the electronic permittivity was typically 2% from the measured one, and at worst 35% too low."}, "notes": ["The structure's stability wasn't tested in HSE06.", "The values leave out spin–orbit coupling.", "The remaining notes are on the crystal's structure and ground state.", "r²SCAN+rVV10 puts Cu's and Ag's filled d levels too high, so such a compound's gap is typically 0.6 to 1.1 eV too narrow, and can close.", "With spin–orbit coupling a gap in r²SCAN+rVV10 is usually too narrow, so it needn't be nearer the real one than the gap without."], "caution": "Some of these results are doubtful; see the notes after them.", "values": {"electronic_permittivity": null, "refractive_index": null, "principal_refractive_indices": null, "birefringence": null, "reflectance_below_the_gap": null, "electronic_polarisability_Å3_per_formula_unit": null, "electronic_permittivity_tensor": null, "born_charges_e": null}, "structure": {"cell": {"a": 13.377, "b": 6.056, "c": 6.024, "beta": 115.11}, "sites": [["Ag", "4c", 0.2454, 0, 0.292], ["Hg", "2a", 0, 0.609, 0], ["Si", "2b", 0, 0.0854, 0.5], ["Te", "4c", 0.1346, 0.8299, 0.8264], ["Se", "4c", 0.1062, 0.2772, 0.3553]], "relaxed_in": "r²SCAN+rVV10", "starting_structure": "a calculated one from the Open Quantum Materials Database"}, "ground_state": {"method": "r²SCAN+rVV10", "program": "dft", "energy_above_hull_meV_per_atom": 67, "magnetic_order": "none"}, "notes_on_the_results": {"notes": ["The numbers that follow are only as calculated, and are too unsure to count as results. The response to a field didn't converge with the k-points of our usual mesh, and no finer one was run.", "Electronic permittivity ε∞, with the ions held: 8.23 along b, and from 7.83 to 8.13 in the plane of a and c, with a mean of 8.06. Well below the gap and above the vibrations, the mean gives a refractive index of 2.839, and the birefringence is 0.071.", "Born charges in e, as means over directions: Ag +1.14 (principal values +1.02, +1.06 and +1.33), Hg +2.74 (principal values +1.84, +2.99 and +3.38), Si +2.52 (principal values +2.13, +2.57 and +2.86), Te −1.54 (principal values −2.19, −1.44 and −0.98), Se −2.23 (principal values −3.49, −1.78 and −1.41).", "Where the gap without exact exchange is narrow or closed, as it is here, HSE06's electronic permittivity can be far off."]}, "run_times": {"this_property": ["HSE06 single point (8 atoms, 36 k-points): 24 s on 16 vCPUs (AMD EPYC).", "HSE06 DFPT permittivity and Born charges with their ground state (8 atoms, 36 k-points): 23 min on 16 vCPUs (AMD EPYC).", "Together these used 6.1 vCPU-hours."]}}